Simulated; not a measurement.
{"formula": "Na3Sc3TeS8", "space_group": "R-3m", "property": "effective masses", "method": {"name": "r²SCAN without spin–orbit coupling or phonons, as the bare bands' conductivity masses, averaged over each edge's carriers at 300 K", "program": "The DFT code and BoltzTraP2 26.3.1", "known_error": "In our tests against HSE06 with spin–orbit coupling, r²SCAN's mean masses were 8% off for the electrons of 12 semiconductors and 13% off for the holes of nine, which were mostly too light."}, "notes": ["A carrier's mass is the harmonic mean over directions.", "The distance to the next band is the least at one k-point, among the states within 0.1 eV of the edge.", "Spin–orbit coupling on its heavy atoms can change the masses markedly.", "Coordinates of k are in the reciprocal axes of the conventional cell.", "The remaining notes are on the crystal's structure and ground state.", "The gap in r²SCAN is typically 20 to 30% too narrow, by our tests."], "caution": "Some of these results are doubtful; see the notes after them.", "values": {"electron_mass_mₑ": 1.2, "electron_masses_by_direction_mₑ": {"in the ab plane": 0.99, "along c": 1.8}, "electron_density_of_states_mass_mₑ": 2.1, "effective_density_of_conduction_states_at_300_K_per_cm3": 7.9e+19, "conduction_bottom_at": "Γ", "distance_to_the_next_conduction_band_eV": 0.0, "hole_mass_mₑ": 1.1, "hole_masses_by_direction_mₑ": {"in the ab plane": 0.76, "along c": 6.1}, "hole_density_of_states_mass_mₑ": 5.3, "effective_density_of_valence_states_at_300_K_per_cm3": 3.1e+20, "valence_top_at": "near k = (0.24, 0.38, 1)", "distance_to_the_next_valence_band_eV": 0.86}, "structure": {"cell": {"a": 7.55, "c": 19.838}, "sites": [["Na", "9d", 0.5, 0, 0.5], ["Sc", "9e", 0.5, 0, 0], ["Te", "3a", 0, 0, 0], ["S", "6c", 0, 0, 0.2613], ["S", "18h", 0.1639, 0.8361, 0.5939]], "relaxed_in": "r²SCAN", "starting_structure": "a calculated one from the Alexandria database"}, "ground_state": {"method": "r²SCAN", "program": "dft", "energy_above_hull_meV_per_atom": 13, "magnetic_order": "none"}, "notes_on_the_results": {"notes": ["Two bands meet at the conduction bottom, to within 5 meV.", "HSE06 puts the conduction bottom at zone-boundary point k = (0, 0, 1.5), so the electrons' masses may differ from these."]}, "run_times": {"this_property": ["r²SCAN single point with band energies (15 atoms, 3×3×3 k-mesh, bands at 28 k-points): 12 s on 4 vCPUs (AMD EPYC).", "r²SCAN single point with band energies, 4 runs (15 atoms, 3×3×3 k-mesh): from 8 s (bands at 263 k-points) to 23 s (bands at 320 k-points) on 16 vCPUs, summing to 56 s.", "BoltzTraP2, band interpolation and Boltzmann transport (15 atoms, 5 bands, 431 irreducible k-points): 5 s on 4 vCPUs (AMD EPYC).", "Together these used 16 vCPU-minutes."]}}